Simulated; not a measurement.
{"formula": "Zr3SiO8", "space_group": "I-42m", "property": "vacancy", "of": {"defect": "Zr vacancy", "site": ["Zr", "4d", 0, 0.5, 0.25], "charge": 0}, "method": {"name": "r²SCAN supercell, relaxed in a fixed cell", "program": "dft", "known_error": "In 25 pure metals the vacancy's energy was 0.3 eV from the measured one on average and up to 1.1 eV off, and five vacancies other than O's in compounds with a gap were 0.2 to 1.1 eV too low; no alloy or metallic compound was checked, and of magnetic compounds only two oxides, whose O vacancies were 0.3 and 0.9 eV too high."}, "notes": ["Those differ slightly, which adds to the error of any difference between the runs, and can by itself fail a check.", "It is in a supercell of 108 atoms that repeats every 10.5 Å.", "In the compound the chemical potential of Zr is at most its element's, and wherever it is lower, the vacancy costs less by as much.", "Only the neutral defect was calculated, though in a crystal with a gap a charged one may cost less.", "An element's sites are numbered in the order in which the structure lists them.", "The remaining notes are on the crystal's structure and ground state.", "The gap in r²SCAN is typically 20 to 30% too narrow, by our tests."], "caution": "Some of these results are doubtful; see the notes after them.", "values": {"formation_energy_with_its_atom_put_in_its_element_eV": 15.91, "the_same_with_no_atom_moved_eV": 18.17, "element_as": "ω-Zr (space group P6/mmm, lower in r²SCAN than its usual form)", "change_of_net_moment_muB": 2.0}, "structure": {"cell": {"a": 4.966, "c": 10.455}, "sites": [["Zr", "2a", 0, 0, 0], ["Zr", "4d", 0, 0.5, 0.25], ["Si", "2b", 0, 0, 0.5], ["O", "8i", 0.1893, 0.1893, 0.1613], ["O", "8i", 0.201, 0.201, 0.4161]], "relaxed_in": "r²SCAN", "starting_structure": "a calculated one from the Open Quantum Materials Database"}, "ground_state": {"method": "r²SCAN", "program": "dft", "energy_above_hull_meV_per_atom": 47, "magnetic_order": "none"}, "notes_on_the_results": {"notes": ["Of the sites that DFT relaxed, the cheapest is Zr2.", "Relaxing moves the nearest atoms: 4 O by between 1.47 Å inwards and 0.07 Å outwards. The distances that shorten by 0.4 Å or more, to under 3.6 Å, are 1 O–O from 3.16 to 1.22 Å, 1 O–Zr from 4.41 to 3.24 Å, 1 O–Zr from 4.16 to 3.35 Å, 1 O–O from 3.61 to 2.42 Å, 1 O–O from 3.16 to 2.50 Å and 1 O–O from 4.47 to 2.94 Å.", "The crystal's gap in r²SCAN is 4.53 eV, and the vacancy leaves 2.0 empty states in it, about 1.5 eV above the valence band. Further empty levels lie down to about 0.3 eV under the conduction band, and its filled levels lie up to about 0.1 eV above the valence band.", "Many real oxides, nitrides and halides trap a hole on one or two anions beside a cation's vacancy, and a functional without exact exchange tends to spread it. So such a vacancy's empty levels may lie much deeper in the gap, and nothing here shows that it is a shallow acceptor.", "A learned potential (PET-OMat) gave DFT its first guesses. It also pushed the atoms around this vacancy to look for other minima, and the lowest that it reached in that way led DFT to the form that counts. Such a search can miss a still lower one. Eight further starting structures for DFT, on one of the sites, had a new bond or two between the vacancy's anions, or one anion moved into the empty site. Those gave no clearly lower form. Also relaxed: Zr2 from a starting structure with bonded anions, 0.42 eV higher (its largest move is O's 1.50 Å and its shortest new contact is O–O at 1.23 Å); Zr2 from a starting structure with bonded anions, 0.86 eV higher (its largest move is O's 1.45 Å, its shortest new contact is O–O at 1.40 Å and its highest filled level lies about 0.6 eV above the valence band); Zr2 from its first guess, 1.03 eV higher (its largest move is O's 0.27 Å); Zr1 from a pushed guess, 1.20 eV higher; Zr2 from a starting structure with bonded anions, 1.32 eV higher; Zr2 from a starting structure with bonded anions, 2.61 eV higher; Zr1 from the undistorted crystal, 2.65 eV higher; Zr2 from a starting structure with bonded anions, 2.77 eV higher."]}, "run_times": {"this_property": ["The learned potential PET-OMat, relaxations of a supercell with a vacancy (107 atoms, 2 defect positions): 2.0 min on 16 vCPUs (AMD EPYC).", "r²SCAN relaxation in a fixed cell, 21 runs (4 k-points): from 18 s (108 atoms, 6 steps) to 1.9 min (107 atoms, 10 steps) on 16 vCPUs, summing to 17 min.", "r²SCAN single point, 30 runs (107 atoms, spin-polarised): from 17 s (4 k-points) to 98 s (3×3×3 k-mesh) on 16 vCPUs, summing to 15 min.", "r²SCAN single point, 2 runs (12 atoms): 6 s (36 k-points) and 13 s (243 k-points) on 4 vCPUs (Intel Xeon).", "r²SCAN single point, 4 runs (107 atoms, 4 k-points, spin-polarised): 80 to 98 s each on 16 vCPUs (AMD EPYC), summing to 5.9 min.", "Together these used 11 vCPU-hours.", "Its runs, timed or not, include those on the perfect crystal, but not any shared ones behind its element's energy."]}}